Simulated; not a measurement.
{"formula": "Li3ReH8", "space_group": "I-42m", "property": "electric field gradients and quadrupole couplings", "method": {"name": "r²SCAN", "program": "dft", "known_error": "In our tests on 74 crystals, 83 quadrupole couplings of various elements lay typically 10% from the measured ones, and within 25% four times in five, though small ones can be far off."}, "notes": ["The gradients are for atoms at rest. Vzz is the tensor's principal value of largest size. A coupling is the size of eQVzz/h, for the isotope's tabulated quadrupole moment Q (Stone, IAEA, INDC(NDS)-0833, 2021). A site's number counts its element's sites in the structure's order. The gradients are calculated with harder PAW data than usual, which can change the gradients at elements other than Re by about a tenth.", "Spin–orbit coupling is left out, which can move the gradients at and beside Re. In our tests it moved some heavy elements' by next to nothing, and Bi's in Bi₂Se₃ by over half.", "Our tests had no ²H.", "The remaining notes are on the crystal's structure and ground state.", "The crystal lies 19 meV per atom above another structure of this formula, one built by analogy with a form of Na₃ReH₈, in space group Cm.", "The gap in r²SCAN is typically 20 to 30% too narrow, by our tests."], "values": {"sites": {"Li1": {"Vzz_1e21_V_per_m2": 0.134, "asymmetry": 0.0, "isotope": "7Li", "quadrupole_coupling_size_MHz": 0.129, "highest_NQR_line_MHz": 0.065}, "Li2": {"Vzz_1e21_V_per_m2": -0.018, "asymmetry": 0.0, "isotope": "7Li", "quadrupole_coupling_size_MHz": 0.017, "highest_NQR_line_MHz": 0.009}, "Re": {"Vzz_1e21_V_per_m2": 15.9, "asymmetry": 0.0, "Vzz_axis": "along c", "isotope": "187Re", "quadrupole_coupling_size_MHz": 748, "highest_NQR_line_MHz": 224}, "H1": {"Vzz_1e21_V_per_m2": 1.17, "asymmetry": 0.2, "isotope": "2H", "quadrupole_coupling_size_MHz": 0.081, "highest_NQR_line_MHz": 0.065}, "H2": {"Vzz_1e21_V_per_m2": 1.33, "asymmetry": 0.19, "isotope": "2H", "quadrupole_coupling_size_MHz": 0.092, "highest_NQR_line_MHz": 0.073}}}, "structure": {"cell": {"a": 4.965, "c": 7.432}, "sites": [["Li", "2a", 0, 0, 0], ["Li", "4d", 0, 0.5, 0.25], ["Re", "2b", 0, 0, 0.5], ["H", "8i", 0.1379, 0.1379, 0.3141], ["H", "8i", 0.2339, 0.2339, 0.5632]], "relaxed_in": "r²SCAN", "starting_structure": "a calculated one from the Alexandria database"}, "ground_state": {"method": "r²SCAN", "program": "dft", "energy_above_hull_meV_per_atom": 19, "magnetic_order": "none"}, "notes_on_the_results": {"notes": ["By Löwdin's projections, Re's d orbitals hold 6.31 electrons, and dxy + dx²−y² − (dxz + dyz)/2 − dz² is +0.62, with z along the axis of Vzz. These counts move charge from anions to cations, so they compare only between sites with like neighbours, and to about 0.03 electron. A positive imbalance makes Vzz more positive, but uneven p orbitals, which aren't counted, often outweigh it."]}, "run_times": {"this_property": ["r²SCAN single point with electric field gradients (12 atoms, 432 k-points, 800 eV cutoff): 16 s on 4 vCPUs (Intel Xeon).", "r²SCAN single point (12 atoms, 432 k-points): 5 s on 4 vCPUs (AMD EPYC).", "Together these used 84 vCPU-seconds."]}}